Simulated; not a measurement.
{"material": "amorphous In₇₉W₁₃Si₈ oxide", "nominal_atomic_percent": {"In": 28.88, "O": 63.44, "Si": 2.93, "W": 4.75}, "how_its_cells_were_made": "The learned potential PET-MAD-S 1.6 cooled 6 melts of about 104 atoms (starting temperature 3000 to 3600 K) at 67 to 80 K/ps, with its pressure corrected to DFT's, to 45% of their starting temperature, and then to 300 K in a few ps. VASP, in r²SCAN+rVV10 without spin, then relaxed each glass's atoms and volume at 0 K. Springs kept the hot anions from pairing. So fast a quench leaves more disorder than a real glass has, and the composition may really crystallise or unmix.", "cell": "Number 3 of 6. One cell's values scatter about the glass's.", "atoms_in_the_cell": {"In": 30, "O": 66, "Si": 3, "W": 5}, "structure": {"method": "A learned potential's quench, last relaxed in r²SCAN+rVV10 by our DFT code.", "cubic_cell_side_angstrom": 11.191, "positions_angstrom": {"In": [[2.84, 10.98, 10.3], [5.54, 1.44, 0.22], [10.02, 3.31, 1.36], [3.66, 8.28, 8.06], [1.56, 5.37, 6.04], [4.35, 5.07, 4.2], [10.41, 0.6, 9.18], [7.54, 4.44, 4.11], [6.48, 7.02, 9.58], [9.99, 6.59, 4.56], [0.65, 6.34, 8.96], [0.06, 8.79, 2.5], [7.9, 1.28, 2.57], [7.72, 9.59, 1.06], [10.3, 3.45, 6.54], [10.48, 8.94, 10.41], [2.75, 2.51, 1.67], [4.56, 5.17, 0.68], [0.01, 0.51, 1.01], [9.51, 8.84, 7.3], [4.75, 0.49, 7.71], [2.72, 2.48, 5.98], [3.04, 10.45, 2.59], [6.75, 7.42, 6.31], [6.84, 10.09, 9.06], [4.17, 5.06, 8.07], [2.21, 8.1, 4.97], [0.27, 1.5, 4.2], [1.63, 5.56, 2.24], [8.13, 0.93, 6.32]], "O": [[0.47, 7.11, 5.76], [8.81, 7.31, 6.08], [2.89, 6.66, 0.8], [5.05, 6.37, 2.48], [5.67, 1.63, 2.4], [7.08, 2.79, 10.37], [4.61, 1.68, 6.11], [7.18, 7.89, 2.17], [6.8, 5.79, 0.46], [8.14, 3.33, 2.37], [8.6, 2.81, 7.75], [8.01, 10.47, 3.09], [10.06, 1.43, 2.58], [6.86, 8.75, 4.6], [2.82, 3.27, 8.31], [1.07, 4.61, 10.23], [1.49, 9.59, 3.79], [4.42, 11.09, 4.08], [1.9, 9.15, 1.22], [6.92, 0.67, 7.93], [0.01, 6.74, 2.69], [9.5, 5.12, 0.44], [6.94, 1.29, 4.68], [0.93, 3.35, 5.27], [10.09, 9.88, 1.13], [5.24, 6.84, 7.62], [0.38, 4.67, 7.7], [0.82, 3.65, 1.9], [1.88, 1.96, 10.58], [5.13, 9.65, 7.71], [5.72, 3.55, 7.97], [3.43, 2.35, 3.89], [9.33, 4.63, 5.15], [1.47, 0.88, 2.51], [4.78, 9.12, 2.25], [9.61, 8.62, 3.85], [3.4, 4.44, 2.32], [4.3, 3.12, 0.25], [8.59, 5.94, 2.93], [2.53, 0.25, 8.16], [0.83, 7.5, 10.76], [5.71, 3.52, 4.31], [7.69, 5.27, 9.01], [9.9, 1.64, 5.58], [9.08, 10.24, 9.28], [10.33, 1.94, 10.91], [4.34, 8.01, 4.66], [2.48, 6.51, 7.91], [2.46, 6.11, 4.2], [10.42, 7.74, 8.73], [0.14, 2.21, 8.27], [0.66, 10.72, 10.39], [0.01, 10.5, 7.51], [3.1, 8.78, 10.1], [4.86, 0.33, 9.77], [6.49, 8.85, 10.66], [7.34, 0.39, 0.66], [1.6, 0.64, 5.76], [2.29, 9.31, 6.71], [4.77, 5.8, 9.93], [7.52, 8.28, 8.14], [3.5, 4.5, 6.12], [3.57, 0.48, 0.97], [8.68, 10.16, 5.78], [6.26, 6.12, 4.71], [8.95, 7.75, 0.28]], "Si": [[8.32, 9.48, 4.33], [1.54, 10.75, 7.01], [2.28, 8.0, 0.12]], "W": [[8.36, 6.29, 1.17], [5.57, 7.91, 3.27], [7.28, 3.55, 8.8], [5.12, 1.56, 4.13], [1.35, 3.1, 9.33]]}}, "density": {"method": "The volume that VASP's r²SCAN+rVV10 gave after the learned potential's quench.", "known_error": "It was 4% from the measured density (root mean square) in 45 oxide glasses and dense films.", "g_per_cm3": 6.52}, "thermal_conductivity": {"method": "Calculated by the harmonic theory of Allen and Feldman, in r²SCAN+rVV10 without spin, by our plane-wave PAW DFT code. That relaxed the cell's atoms again at its volume, to 0.003 eV/Å, and found its force constants by perturbation theory, at 500 eV and Γ. They were interpolated to 4×4×4 wavevectors, with the long-ranged forces of the Born charges. A mode's diffusivity sums its couplings to the others by the heat flux, and we gave that sum's delta function a Gaussian's standard deviation of 0.98 meV, which is four spacings of the lower half of the modes. The modes have Bose–Einstein statistics, and the structure is frozen at every temperature. Anharmonicity, the long free paths of sound waves, any electrons' heat and a film's interfaces are left out.", "known_error": "It usually reads low, and it failed its check on films. For about 55 bulk oxide glasses at room temperature, it gave a median 0.8 of the measured value, and 0.65 to 1.1 for eight in ten. About a quarter of those were measured as diffusivities, which we multiplied by our own heat capacities. For 19 oxide and nitride films the median was 0.8 too, but that range was 0.5 to 1.6, and it predicted the changes between one laboratory's films no better than assuming none. In–Zn and In–Ga–Zn oxides read 0.45 to 0.75, and no oxide of Hf or Zr could be checked. Other temperatures are nearly unchecked, and the cold values can be much lower still, as Si₃N₄'s was at 100 K.", "cautions": ["Some of these results are doubtful; see the notes after them."], "at_300_k_w_per_m_k": 0.649, "along_x_y_and_z_at_300_k_w_per_m_k": [0.665, 0.695, 0.589], "by_temperature_w_per_m_k": {"100 K": 0.375, "150 K": 0.487, "200 K": 0.562, "250 K": 0.614, "300 K": 0.649, "400 K": 0.693, "500 K": 0.718, "600 K": 0.732}, "notes_on_the_results": {"cautions": ["In this cell, the Bragg reflections are near or over our limit for a glass, so there may be some crystalline order."]}}, "dielectric_response": {"method": "Perturbation theory in r²SCAN+rVV10 by our DFT code, on a shifted 2×2×2 mesh, with the ions' part from the harmonic modes at Γ. One soft mode can dominate that part in a cell.", "known_error": "These weren't themselves checked against measurements. In 356 oxide cells both constants were a median 2% above those of a method in VASP, whose static constant erred by about 25% against measured oxides. That one was 1.6 to 1.8 times too high for five of nine films with much La or Zr, and only 0.4 to 0.6 of the four highest measured constants, those of Nb₂O₅, SrTa₂O₆, LaLuO₃ and a bismuth borate.", "electronic_dielectric_constant": 4.12, "static_dielectric_constant": 12.4, "mean_born_charges_e": {"In": 3.32, "O": -2.07, "Si": 3.4, "W": 5.39}}, "run_times": ["r²SCAN+rVV10 relaxation, perturbation theory with a field and Allen–Feldman sums in our DFT code (104 atoms): 782 s on 16 vCPUs (AMD EPYC)."]}